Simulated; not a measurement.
{"formula": "GeSi3O8", "space_group": "P3_221", "property": "core-level binding energy in X-ray photoemission", "of": {"line": "O 1s"}, "method": {"name": "HSE06 without the valence electrons' spin–orbit coupling, with a core electron taken out of one atom in a supercell of 72 atoms, and the valence electrons relaxed (ΔSCF)", "program": "dft", "known_error": "In our tests without moments, this calculation in HSE06 missed 25 measured lines of B to Ti by 0.45 eV on average, mostly on the low side."}, "notes": ["The hole leaves the supercell charged. The DFT code adds 0.84 eV for its periodic images, with the electrons' permittivity of 2.5 that it gives in r²SCAN.", "Counted from the valence band's top, an energy tells as much of that top as of the atom's charge, and a spectrum that is counted from the Fermi level would lie higher.", "The sites of O are numbered as the structure lists them, and a value without a site is the mean over its atoms.", "The energies are the calculation's own, with no measured line to set their scale. In the supercell, the DFT code's search for a lower state of the electrons was off. Satellites, vibrations and surfaces are left out.", "The remaining notes are on the crystal's structure and ground state.", "The gap in r²SCAN is typically 20 to 30% too narrow, by our tests."], "values": {"binding_energy_from_the_valence_band_top_eV": 527.66, "binding_energy_from_the_valence_band_top_by_site_eV": {"O1": 527.59, "O2": 527.58, "O3": 527.75, "O4": 527.74}, "counted_from": "the valence band's top"}, "structure": {"cell": {"a": 9.877, "c": 5.465}, "sites": [["Ge", "3a", 0.2359, 0, "2/3"], ["Si", "3a", 0.7296, 0, "2/3"], ["Si", "6c", 0.232, 0.5026, 0.6811], ["O", "6c", 0.0582, 0.8527, 0.5585], ["O", "6c", 0.0658, 0.3701, 0.5717], ["O", "6c", 0.1408, 0.7072, 0.2306], ["O", "6c", 0.2095, 0.6407, 0.7957]], "relaxed_in": "r²SCAN", "starting_structure": "an ordered model of a disordered alloy, made by putting other elements into a structure from the Materials Project or the Crystallography Open Database and relaxing it with the learned potential PET-OMat"}, "ground_state": {"method": "r²SCAN", "program": "dft", "energy_above_hull_meV_per_atom": 22, "magnetic_order": "none"}, "notes_on_the_results": {"notes": ["The same calculation in plain r²SCAN gives a mean of 529.21 eV. Part of that difference is the core's own, and alike in all of the element's crystals."]}, "run_times": {"this_property": ["HSE06 single point (36 atoms, 18 k-points): 27 s on 16 vCPUs (AMD EPYC).", "r²SCAN DFPT permittivity and Born charges with their ground state (36 atoms, 36 k-points, 36-point k-mesh for the density and further k-points of its own for the field's response): 32 s on 16 vCPUs (AMD EPYC).", "pydefect, image-charge correction: 2 s on 4 vCPUs (AMD EPYC).", "HSE06 ΔSCF core-level binding energy from a ground state and a spin-polarised core-hole run, 4 runs (72 atoms, 9 k-points): 18 to 19 min each on 32 vCPUs (AMD EPYC), summing to 75 min.", "r²SCAN single point (36 atoms, 18 k-points): 18 s on 4 vCPUs (AMD EPYC).", "r²SCAN ΔSCF core-level binding energy from a ground state and a spin-polarised core-hole run, 4 runs (72 atoms, 9 k-points): 77 s to 1.8 min each on 16 vCPUs, summing to 5.8 min.", "Together these used 42 vCPU-hours."]}}